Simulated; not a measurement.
{"material": "amorphous SiO₂/largely crystalline HfO₂ with an oxide layer of 50% Be and 50% Ho, at 10.9×10¹⁴ cations/cm²", "family": "thinner and thicker dipole layers between amorphous silica and largely crystalline hafnia", "design": {"dopant": "Ho", "codopant": "Be", "share": 50, "cations": 12}, "added_cations_1e14_per_cm2": {"Be": 5.44, "Ho": 5.44}, "method": "Learned potentials made this structure. NEP89 quenched the two films, and PET-MAD relaxed them, and then, with every mass set to 25 u, melted the middle of the stack at 5000 K, held it at 3200 K for 4.5 ps, cooled it to 1400 K in 9 ps and then to 100 K, and relaxed it. r²SCAN in our DFT code at 500 eV (PAW, Γ point, dipole correction) then relaxed it for up to 12 steps, towards 0.12 eV/Å. Atoms tagged 0 stayed where the potentials put them, and those tagged 2 moved as one body. The undoped stacks' and crystalline oxides' values were calculated beforehand in our DFT code, with the same PAW files. A threshold shift is the vacuum step of a blank, which is the same stack with a layer of HfO₂, less this stack's. The learned potential is poor for open 4f shells, so it melted Y in place of Ho, and only the DFT relaxation tells the two apart. There Ho is trivalent, with its 4f electrons held in the core, so their levels are left out of the gap. The blank's layer has as many cations as this one. What HSE06 adds to the blank is taken from a blank with eight. No cell was tested for whether bonds still join the silica to the hafnia.", "check_against_measurements": "At this dose the method failed its check. With La, Al and Y, mean shifts from the blank were 0.37 V off, where predicting no shift gives 0.29, though the three came out in the measured order. From the stack with no layer, which wasn't the check's zero, they were 0.20 V off. The measured values were interpolated or scaled from other doses, and the other elements and quantities are unchecked at this one. No measured shift was compared for Be. No measured shift was compared for Ho.", "limits": "There is no silicon channel, gate metal or fixed charge, and the layer was put at the interface by hand. The potentials have no explicit long-range electrostatics. PET-MAD's energies favour large dipoles more than r²SCAN's do, so it probably exaggerates differences between layers. The slab's free faces can set its gap. The melt's height is fixed by an assumed volume for each oxide, which the added thickness mostly repeats.", "note": "This is one small glass. Its step scatters from glass to glass by 0.6 to 1.2 V, depending on the layer, so only the mean of many is a prediction. A state's shares are as our DFT code divides it among the atoms, and another division would give other shares.", "caution": "Some of these results are doubtful; see the notes after them.", "zero_of_the_shifts": "The blank only adds HfO₂ to HfO₂, which should shift nothing, yet its vacuum step lies 0.41 ± 0.05 V from that of the stack with no layer, for an unknown cause. So the zero of these shifts is unsure by about that much, and those from the blank were mostly more negative than the measured ones. This layer's mean shift is negative from the blank and positive from the stack with no layer, so the calculation doesn't show which way it moves a threshold.", "threshold_shift_of_all_cells_V": {"mean": -0.375, "standard_error": 0.075, "cells": 128, "mean_from_the_stack_with_no_layer": 0.035}, "r2SCAN": {"vacuum_step_hafnia_less_silica_eV": -3.288, "slab_gap_eV": 2.712, "highest_filled_state_shares": {"O": 0.96, "Si": 0.03, "Hf": 0.0, "Ho": 0.01, "Be": 0.0}, "lowest_empty_state_shares": {"O": 0.39, "Si": 0.0, "Hf": 0.61, "Ho": 0.0, "Be": 0.0}, "threshold_shift_V": 1.478, "largest_force_left_eV_per_angstrom": 0.117, "dopants": {"Be": {"effective_coordination_number": 3.26, "oxygen_bond_angstrom": 1.594, "share_of_its_oxygens_on_Si": 0.25, "share_of_its_oxygens_on_Hf": 0.56}, "Ho": {"effective_coordination_number": 5.12, "oxygen_bond_angstrom": 2.248, "share_of_its_oxygens_on_Si": 0.62, "share_of_its_oxygens_on_Hf": 0.38}}, "Si_O_Si_bridges": 38, "oxygens_on_one_Si": 20, "O_O_bonds": 0}, "structure_from_the_learned_potentials": {"cell_angstrom": [10.5, 10.5, 29.0], "elements": "O Si Si Si O O O Si O O O Si Si O Si O Si Si Si O Si O O Si O O O Si Si O O O O O Si O O Si O O Si O O O O Si O O Si O O O O Si O Si O O O Si Si O O Si O O O O O O O O Hf O O Hf O O O O Hf O O Hf Hf O Hf O O O Hf O Hf O O O O O Hf O Hf O O O Hf O O Hf O O Hf Hf O O Hf O O O O Hf Hf O O O O Hf O Hf O O Hf O O O Hf O O O Hf O Hf O O Hf Ho Be O Be O O Ho O O O Be O O Ho Ho O O Be Ho O O Be O O Be Ho O", "tags": "111000111110010001101110010110011100010110000011001010110000011100100001212122111212211222111112212121112212111121222211221111222212112222221121111111111111111111111111111", "positions_angstrom": [[7.204, 0.158, 10.669], [4.179, 3.988, 11.416], [6.668, 7.037, 9.054], [1.159, 3.825, 5.845], [6.919, 7.622, 5.861], [6.469, 1.469, 6.082], [9.871, 4.409, 9.826], [1.879, 4.355, 13.511], [9.966, 8.137, 12.337], [1.782, 10.358, 10.35], [8.323, 4.35, 11.889], [8.874, 3.632, 6.171], [10.361, 4.846, 8.346], [4.939, 3.812, 18.912], [3.841, 4.795, 5.649], [1.033, 4.197, 7.432], [7.846, 0.888, 6.76], [8.16, 1.136, 9.819], [3.254, 9.564, 10.049], [4.77, 3.497, 5.25], [8.265, 4.29, 10.267], [9.771, 0.82, 9.962], [8.593, 9.335, 14.39], [8.081, 8.376, 6.745], [1.217, 0.791, 8.082], [2.271, 10.295, 18.148], [1.856, 8.238, 7.263], [9.867, 9.424, 13.335], [0.513, 10.497, 9.304], [8.982, 2.022, 6.464], [10.392, 9.069, 8.715], [4.844, 5.429, 11.877], [6.412, 9.228, 12.512], [2.837, 4.251, 14.899], [2.26, 1.358, 6.979], [3.602, 4.779, 7.248], [3.718, 9.927, 8.473], [3.938, 9.979, 14.377], [2.317, 4.683, 5.057], [3.545, 8.75, 13.452], [5.881, 5.855, 13.052], [7.567, 8.204, 8.304], [1.594, 2.268, 5.831], [10.159, 4.002, 5.219], [4.715, 6.122, 5.328], [6.066, 3.047, 6.133], [2.84, 8.097, 10.547], [6.073, 8.03, 10.2], [0.318, 7.854, 7.738], [0.245, 6.421, 8.512], [4.582, 10.122, 10.816], [8.157, 9.908, 6.204], [1.732, 2.173, 16.014], [4.162, 3.597, 8.191], [0.745, 3.222, 13.772], [6.084, 9.494, 10.984], [7.372, 3.883, 5.609], [3.384, 2.216, 7.792], [7.768, 0.681, 8.345], [3.17, 9.232, 7.096], [5.41, 7.195, 6.337], [4.031, 3.942, 9.77], [7.422, 5.633, 9.648], [3.006, 3.188, 16.202], [5.585, 6.609, 7.852], [2.811, 0.039, 6.203], [2.624, 3.812, 17.687], [9.612, 7.793, 6.618], [8.996, 4.578, 7.493], [4.389, 8.449, 6.405], [5.712, 3.369, 7.705], [7.838, 2.746, 9.934], [4.229, 0.019, 23.515], [1.863, 8.838, 20.302], [5.702, 0.02, 22.13], [6.03, 8.736, 18.457], [2.937, 8.776, 23.887], [8.222, 7.018, 21.935], [7.6, 2.101, 13.541], [7.138, 8.825, 20.21], [8.594, 6.885, 16.638], [8.225, 3.519, 21.936], [9.522, 1.393, 15.303], [4.229, 3.519, 23.517], [6.814, 5.272, 22.421], [4.428, 8.811, 19.876], [3.011, 3.444, 19.61], [5.697, 7.02, 22.127], [0.13, 1.769, 23.938], [0.13, 8.77, 23.94], [5.842, 1.872, 18.608], [10.269, 3.204, 18.421], [8.593, 3.433, 19.847], [9.585, 1.754, 20.342], [9.75, 5.297, 19.704], [2.976, 0.02, 21.929], [5.377, 8.768, 23.943], [4.795, 10.488, 17.992], [9.481, 3.519, 23.518], [7.0, 8.55, 16.545], [1.563, 5.274, 22.416], [5.532, 10.13, 14.749], [10.108, 0.339, 18.403], [7.161, 6.699, 12.533], [1.567, 1.771, 22.414], [0.445, 7.023, 22.125], [7.561, 7.006, 18.437], [6.817, 1.769, 22.423], [7.316, 0.165, 18.254], [1.709, 1.83, 20.044], [6.649, 8.351, 14.207], [0.756, 8.969, 18.439], [5.701, 3.52, 22.13], [7.186, 5.22, 20.246], [1.566, 8.772, 22.413], [0.45, 0.021, 22.124], [0.128, 5.271, 23.94], [5.375, 5.271, 23.943], [4.511, 2.551, 16.201], [6.249, 5.219, 18.356], [9.479, 7.02, 23.517], [8.227, 0.013, 21.937], [2.342, 5.269, 20.195], [9.82, 0.502, 12.885], [9.718, 8.681, 19.839], [8.589, 0.04, 19.86], [2.974, 3.522, 21.933], [9.484, 0.017, 23.516], [8.188, 5.272, 23.891], [8.19, 1.772, 23.892], [3.306, 10.466, 19.845], [2.934, 5.276, 23.886], [4.295, 1.714, 19.904], [7.028, 1.736, 20.278], [6.815, 8.77, 22.42], [2.97, 7.029, 21.931], [0.449, 3.522, 22.125], [2.938, 1.773, 23.886], [4.226, 7.022, 23.515], [5.378, 1.769, 23.943], [3.136, 7.122, 19.684], [9.965, 5.432, 17.028], [8.188, 8.769, 23.893], [8.7, 6.968, 20.032], [1.35, 1.02, 14.17], [7.832, 3.63, 13.301], [6.408, 4.482, 13.88], [8.867, 1.324, 13.817], [1.898, 7.355, 18.215], [3.066, 9.985, 15.744], [9.253, 6.084, 12.939], [1.169, 5.822, 13.294], [7.364, 3.29, 18.261], [5.338, 6.831, 14.232], [7.423, 5.072, 15.027], [4.923, 6.789, 18.541], [5.04, 2.8, 12.007], [5.437, 2.073, 13.944], [1.926, 7.858, 12.501], [3.501, 0.922, 13.688], [9.859, 8.445, 17.029], [10.351, 4.772, 18.35], [8.682, 10.24, 16.468], [8.168, 6.767, 14.763], [0.847, 9.35, 14.023], [3.436, 10.356, 17.11], [2.698, 4.013, 12.142], [8.756, 4.334, 14.497], [0.241, 1.783, 19.193], [10.226, 3.396, 15.856], [7.046, 5.348, 16.541]]}, "structure_after_r2SCAN": {"cell_angstrom": [10.5, 10.5, 29.0], "elements": "O Si Si Si O O O Si O O O Si Si O Si O Si Si Si O Si O O Si O O O Si Si O O O O O Si O O Si O O Si O O O O Si O O Si O O O O Si O Si O O O Si Si O O Si O O O O O O O O Hf O O Hf O O O O Hf O O Hf Hf O Hf O O O Hf O Hf O O O O O Hf O Hf O O O Hf O O Hf O O Hf Hf O O Hf O O O O Hf Hf O O O O Hf O Hf O O Hf O O O Hf O O O Hf O Hf O O Hf Ho Be O Be O O Ho O O O Be O O Ho Ho O O Be Ho O O Be O O Be Ho O", "tags": "111000111110010001101110010110011100010110000011001010110000011100100001212122111212211222111112212121112212111121222211221111222212112222221121111111111111111111111111111", "positions_angstrom": [[7.21, 0.172, 10.662], [4.211, 4.035, 11.378], [6.662, 7.043, 9.039], [1.159, 3.825, 5.845], [6.919, 7.622, 5.861], [6.469, 1.469, 6.082], [9.876, 4.423, 9.834], [1.923, 4.42, 13.424], [10.008, 8.178, 12.254], [1.774, 10.344, 10.352], [8.329, 4.359, 11.85], [8.874, 3.632, 6.171], [10.361, 4.846, 8.346], [5.023, 3.945, 18.74], [3.841, 4.795, 5.649], [1.033, 4.197, 7.432], [7.846, 0.888, 6.76], [8.168, 1.144, 9.804], [3.256, 9.575, 10.035], [4.77, 3.497, 5.25], [8.26, 4.294, 10.23], [9.776, 0.832, 9.948], [8.653, 9.436, 14.276], [8.081, 8.376, 6.745], [1.217, 0.791, 8.082], [2.358, 10.465, 17.994], [1.856, 8.238, 7.263], [9.919, 9.494, 13.205], [0.51, 10.496, 9.293], [8.982, 2.022, 6.464], [10.392, 9.069, 8.715], [4.875, 5.465, 11.866], [6.41, 9.23, 12.455], [2.919, 4.282, 14.783], [2.26, 1.358, 6.979], [3.602, 4.779, 7.248], [3.718, 9.927, 8.473], [3.988, 9.998, 14.28], [2.317, 4.683, 5.057], [3.607, 8.765, 13.362], [5.932, 5.889, 13.016], [7.567, 8.204, 8.304], [1.594, 2.268, 5.831], [10.159, 4.002, 5.219], [4.715, 6.122, 5.328], [6.066, 3.047, 6.133], [2.869, 8.101, 10.532], [6.049, 8.043, 10.172], [0.318, 7.854, 7.738], [0.245, 6.421, 8.512], [4.579, 10.158, 10.801], [8.157, 9.908, 6.204], [1.819, 2.189, 15.867], [4.162, 3.597, 8.191], [0.793, 3.282, 13.684], [6.075, 9.513, 10.932], [7.372, 3.883, 5.609], [3.384, 2.216, 7.792], [7.768, 0.681, 8.345], [3.17, 9.232, 7.096], [5.41, 7.195, 6.337], [4.056, 3.978, 9.756], [7.417, 5.64, 9.637], [3.067, 3.222, 16.074], [5.585, 6.609, 7.852], [2.811, 0.039, 6.203], [2.664, 3.881, 17.539], [9.612, 7.793, 6.618], [8.996, 4.578, 7.493], [4.389, 8.449, 6.405], [5.712, 3.369, 7.705], [7.84, 2.751, 9.913], [4.368, 0.134, 23.329], [1.983, 8.961, 20.122], [5.84, 0.135, 21.944], [6.154, 8.848, 18.284], [3.075, 8.892, 23.701], [8.36, 7.134, 21.75], [7.628, 2.122, 13.498], [7.262, 8.934, 20.045], [8.756, 6.95, 16.478], [8.363, 3.634, 21.751], [9.608, 1.46, 15.184], [4.368, 3.635, 23.332], [6.952, 5.388, 22.236], [4.543, 8.926, 19.696], [3.114, 3.558, 19.44], [5.835, 7.136, 21.942], [0.269, 1.884, 23.752], [0.268, 8.886, 23.754], [5.912, 1.996, 18.407], [10.359, 3.284, 18.248], [8.692, 3.521, 19.65], [9.695, 1.859, 20.182], [9.876, 5.397, 19.524], [3.114, 0.136, 21.743], [5.516, 8.884, 23.757], [4.882, 10.616, 17.836], [9.62, 3.634, 23.332], [7.116, 8.635, 16.404], [1.701, 5.389, 22.23], [5.58, 10.184, 14.664], [10.204, 0.453, 18.232], [7.21, 6.715, 12.468], [1.705, 1.887, 22.229], [0.584, 7.138, 21.939], [7.681, 7.112, 18.277], [6.955, 1.885, 22.237], [7.412, 0.247, 18.082], [1.81, 1.942, 19.895], [6.72, 8.404, 14.138], [0.877, 9.097, 18.251], [5.84, 3.636, 21.945], [7.308, 5.322, 20.073], [1.704, 8.887, 22.227], [0.589, 0.137, 21.938], [0.266, 5.386, 23.754], [5.513, 5.386, 23.758], [4.58, 2.583, 16.139], [6.351, 5.34, 18.192], [9.618, 7.136, 23.332], [8.366, 0.129, 21.751], [2.442, 5.392, 20.029], [9.874, 0.574, 12.761], [9.844, 8.782, 19.656], [8.701, 0.148, 19.672], [3.112, 3.637, 21.748], [9.622, 0.133, 23.331], [8.326, 5.388, 23.705], [8.329, 1.887, 23.706], [3.426, 10.586, 19.662], [3.072, 5.391, 23.701], [4.405, 1.842, 19.746], [7.145, 1.855, 20.089], [6.953, 8.886, 22.235], [3.108, 7.145, 21.746], [0.587, 3.638, 21.939], [3.076, 1.888, 23.7], [4.365, 7.137, 23.33], [5.516, 1.885, 23.758], [3.252, 7.238, 19.484], [10.103, 5.505, 16.856], [8.326, 8.885, 23.708], [8.839, 7.067, 19.847], [1.409, 1.099, 13.988], [7.873, 3.654, 13.238], [6.467, 4.512, 13.834], [8.918, 1.364, 13.713], [2.02, 7.484, 18.027], [3.126, 9.971, 15.65], [9.302, 6.116, 12.789], [1.206, 5.88, 13.238], [7.448, 3.39, 18.072], [5.437, 6.864, 14.222], [7.52, 5.094, 14.924], [5.031, 6.895, 18.386], [5.058, 2.844, 11.984], [5.479, 2.1, 13.87], [1.955, 7.905, 12.453], [3.548, 0.951, 13.611], [9.981, 8.548, 16.868], [10.478, 4.849, 18.178], [8.784, 10.31, 16.315], [8.338, 6.842, 14.622], [0.9, 9.444, 13.9], [3.526, 10.484, 16.956], [2.719, 4.064, 12.062], [8.83, 4.368, 14.406], [0.343, 1.888, 19.035], [10.318, 3.442, 15.712], [7.171, 5.454, 16.407]]}, "notes_on_the_results": {"known_limit": "Where our DFT code holds a lanthanide's 4f shell in the core, it uses pslibrary's PAW files with an added f projector. That projector was set by agreement with VASP, so a repeat in VASP isn't wholly independent. "}, "run_times": ["melt and quench of 2 cells with the learned potential PET-MAD, 64 runs (171 atoms): 2,297 to 5,352 s each on 4 vCPUs (AMD EPYC, Intel Xeon).", "r²SCAN relaxation in our DFT code, 128 runs (171 atoms): 134 to 730 s each on 16 vCPUs (AMD EPYC, Intel Xeon).", "HSE06 single point in our DFT code, 4 runs (171 atoms): 404 to 484 s each on 16 vCPUs (AMD EPYC)."]}